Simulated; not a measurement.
{"formula": "LaSc2Se4", "space_group": "Cmcm", "property": "band gap", "method": {"name": "HSE06, without phonons or spin–orbit coupling", "program": "dft", "known_error": "In our tests HSE06 closed several narrow gaps, of up to 0.3 eV, and an optical one of 0.75 eV. A zero can also be false where the real crystal has a lower symmetry."}, "notes": ["The calculation keeps the crystal's symmetry, so it could miss a gap that needs orbitals or charges to order, or atoms to pair."], "values": {"band_gap_eV": 0.0}, "structure": {"cell": {"a": 3.981, "b": 12.804, "c": 13.352}, "sites": [["La", "4c", 0, 0.1192, 0.25], ["Sc", "8f", 0, 0.3713, 0.0624], ["Se", "4a", 0, 0, 0], ["Se", "4c", 0, 0.4449, 0.25], ["Se", "8f", 0, 0.2688, 0.6146]], "relaxed_in": "r²SCAN", "starting_structure": "a calculated one from the Alexandria database"}, "ground_state": {"method": "r²SCAN", "program": "dft", "energy_above_hull_meV_per_atom": 8, "band_gap_eV": 0.0, "magnetic_order": "none"}, "run_times": {"this_property": ["HSE06 single point with band energies (14 atoms, 54 k-points, bands at 7 k-points): 33 s on 16 vCPUs (AMD EPYC)."]}}